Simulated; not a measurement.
{"formula": "Fe7Ir", "space_group": "P4/mmm", "property": "surface energy and work function", "of": {"face": "(1 0 1)", "termination": "half a plane of Fe, with 2 Fe at 0.84 Å and FeIr at 1.68 Å beneath it as cut"}, "method": {"name": "r²SCAN on a slab", "program": "dft", "known_error": "In our r²SCAN tests on four faces of Fe and Ni, work functions were 0.25 to 1.0 eV too low, and Fe's mean surface energy matched measurement; other magnets' are untested."}, "notes": ["The slab was started in the crystal's magnetic order, and no other was tried at the face.", "The surface stress is rough: in our test on one face of a metal, it went from 0.8 to 1.9 N/m with the mesh and the thickness.", "The moments are sizes, for each element's outermost atoms, however deep those lie. Each is within a sphere whose radius is about 0.4 of its atom's shortest bond, so a change in that bond at the face changes the value by that alone.", "The cut leaves half of one plane on each side, and a face that ends in a whole plane can have very different values.", "The cut breaks 65.1 Fe–Fe (2.49 to 2.96 Å) and 17.1 Fe–Ir (2.53 to 2.90 Å) bonds per nm², for the two new faces together.", "The slab is bare and stoichiometric. A learned potential (PET-OMat) chose its cut and starting positions, from which r²SCAN relaxed it. A reconstruction may have been missed, and no other thickness was tried.", "The values leave out spin–orbit coupling.", "The remaining notes are on the crystal's structure and ground state.", "The magnetic orders were compared without spin–orbit coupling, which is strong on Ir, and can change which is lowest.", "r²SCAN can give a metal moments that are too large, or that the real one lacks, and can choose the wrong order."], "structure": {"cell": {"a": 4.107, "c": 5.793}, "sites": [["Fe", "1a", 0, 0, 0], ["Fe", "1b", 0, 0, 0.5], ["Fe", "1c", 0.5, 0.5, 0], ["Fe", "4i", 0, 0.5, 0.2444], ["Ir", "1d", 0.5, 0.5, 0.5]], "relaxed_in": "r²SCAN", "starting_structure": "a calculated one from the Open Quantum Materials Database", "slab": {"atoms": 64, "thickness_A": 13.4, "surface_cell": {"a": 7.1, "b": 8.21, "gamma": 90.0}}}, "values": {"surface_energy_J_per_m2": 2.63, "work_function_eV": 3.94, "tensile_surface_stress_averaged_over_directions_N_per_m": 0.9, "outer_atoms_move_out_from_slab_middle_A": {"Fe": {"least": -0.34, "greatest": -0.23}}, "moment_within_spheres_of_topmost_atoms_μB": {"Fe": 3.03, "Ir": 0.72}, "their_moment_within_spheres_in_the_crystal_μB": {"Fe": 2.8, "Ir": 0.73}}, "ground_state": {"method": "r²SCAN", "program": "dft", "energy_above_hull_meV_per_atom": 0, "magnetic_order": "ferromagnetic"}, "notes_on_the_results": {"notes": ["Another cut of this face gives 2.68 J/m², as the mean of its two sides.", "Another cut of this face gives 2.67 J/m², as the mean of its two sides."]}, "run_times": {"this_property": ["The learned potential PET-OMat, first guess at the structure, which DFT may not use (8 atoms): 8 s on 4 vCPUs (AMD EPYC).", "The learned potential PET-OMat, screening and relaxations of candidate slabs, 3 runs (at most 96 atoms): from 38 s (1 face) to 2.7 min (13 faces) on 16 vCPUs (AMD EPYC), summing to 4.1 min.", "r²SCAN relaxation in a fixed cell, 5 runs (spin-polarised, cell with vacuum): from 39 s (16 atoms, 81 k-points, 4 steps) to 8.5 min (64 atoms, 30 k-points, 5 steps) on 16 vCPUs (Intel Xeon), summing to 19 min.", "r²SCAN single point, 10 runs (spin-polarised): from 22 s (8 atoms, 2,352 k-points) to 13 min (64 atoms, 56 k-points, cell with vacuum) on 16 vCPUs (Intel Xeon), summing to 32 min.", "Together these used 15 vCPU-hours.", "These runs were for 5 cuts of its faces together."]}}